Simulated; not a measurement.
{"formula": "C14H14AgN5O2", "space_group": "P2/c", "property": "band gap", "method": {"name": "HSE06, without phonons or spin–orbit coupling, but for the values that name the coupling", "program": "dft", "known_error": "In our tests on 80 compounds of Cu or Ag, HSE06 missed the measured gap by 0.35 eV on average, and was usually too narrow."}, "notes": ["Coordinates of k are in the reciprocal axes of the conventional cell."], "values": {"band_gap_eV": 2.55, "gap_type": "indirect", "valence_top_at": "zone-boundary point k = (0.5, 0.5, 0)", "conduction_bottom_at": "zone-boundary point k = (0, 0.5, 0)", "least_direct_gap_eV": 2.59, "least_direct_gap_at": "zone-boundary point k = (0, 0.5, 0)", "band_gap_with_spin_orbit_eV": 2.54}, "structure": {"cell": {"a": 4.799, "b": 7.219, "c": 20.662, "beta": 101.38}, "sites": [["Ag", "2e", 0, 0.1889, 0.25], ["C", "4g", 0.1782, 0.2988, 0.9593], ["C", "4g", 0.1965, 0.0951, 0.9484], ["C", "4g", 0.3178, 0.0859, 0.6739], ["C", "4g", 0.3681, 0.0289, 0.9013], ["C", "4g", 0.3985, 0.16, 0.389], ["C", "4g", 0.4251, 0.2154, 0.1529], ["C", "4g", 0.4893, 0.1529, 0.6326], ["O", "4g", 0.011, 0.494, 0.8018], ["N", "2e", 0, 0.5985, 0.25], ["N", "4g", 0.0783, 0.0326, 0.478], ["N", "4g", 0.2816, 0.0952, 0.1835], ["H", "4g", 0.046, 0.3272, 0.9952], ["H", "4g", 0.0944, 0.3693, 0.9126], ["H", "4g", 0.2022, 0.1798, 0.6999], ["H", "4g", 0.2851, 0.2621, 0.4121], ["H", "4g", 0.3921, 0.3535, 0.9776], ["H", "4g", 0.3938, 0.3608, 0.1626], ["H", "4g", 0.4911, 0.3012, 0.8726]], "relaxed_in": "r²SCAN+rVV10", "starting_structure": "a measured one from the Crystallography Open Database"}, "ground_state": {"method": "r²SCAN+rVV10", "program": "dft", "energy_above_hull_meV_per_atom": 332, "band_gap_eV": 1.44, "magnetic_order": "none"}, "notes_on_the_results": {"notes": ["The gap with spin–orbit coupling is HSE06's, less the 0.01 eV that the coupling takes from the gap in r²SCAN on this structure."]}, "run_times": {"this_property": ["HSE06 single point with band energies (72 atoms, 18 k-points, bands at 8 k-points): 41 s on 32 vCPUs (AMD EPYC).", "r²SCAN single point, 2 runs (72 atoms): 11 s (18 k-points) and 23 s (70 k-points) on 16 vCPUs (AMD EPYC).", "r²SCAN single point with band energies, 2 runs (72 atoms, 18 k-points): 19 s (bands at 38 k-points) and 21 s (bands at 58 k-points) on 16 vCPUs (AMD EPYC).", "r²SCAN+SOC single point with band energies (72 atoms, 18 k-points, with a search for the band edges over many further k-points): 29 s on 16 vCPUs (AMD EPYC).", "Together these used 49 vCPU-minutes.", "Of these, the runs added for a study of the band edges with spin–orbit coupling (methods run: r²SCAN, r²SCAN+SOC) used 27 vCPU-minutes.", "A calculation may also rest on runs that weren't added for it."]}}